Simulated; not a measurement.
{"formula": "Sc2Cr4Si3C3", "space_group": "C2/c", "property": "electric field gradients and quadrupole couplings", "method": {"name": "r²SCAN", "program": "dft", "known_error": "In our tests on 74 crystals, none a known magnet or with a U, 83 quadrupole couplings lay typically 10% from the measured ones, but small ones can be far off, and in four salts with nearly degenerate d orbitals Fe's Mössbauer splittings were mostly 1.6 to 3 times too large."}, "notes": ["The gradients are for atoms at rest. Vzz is the tensor's principal value of largest size. A coupling is the size of eQVzz/h, for the isotope's tabulated quadrupole moment Q (Stone, IAEA, INDC(NDS)-0833, 2021). A site's number counts its element's sites in the structure's order.", "The gradients are those of the magnetic state, whose order, uneven filling of the orbitals or slight distortion can give a site a gradient or an asymmetry that the structure's symmetry forbids. Where it makes a site's atoms differ, the largest is given. An NQR line leaves out the hyperfine field of that order, which would split it.", "The remaining notes are on the crystal's structure and ground state.", "r²SCAN can give a metal moments that are too large, or that the real one lacks, and can choose the wrong order."], "caution": "Some of these results are doubtful; see the notes after them.", "structure": {"cell": {"a": 8.883, "b": 5.14, "c": 12.821, "beta": 103.63}, "sites": [["Sc", "8f", 0.0412, 0.0805, 0.8851], ["Cr", "8f", 0.1101, 0.4075, 0.0808], ["Cr", "8f", 0.2272, 0.4209, 0.4193], ["Si", "4e", 0, 0.4292, 0.25], ["Si", "8f", 0.2425, 0.1567, 0.2502], ["C", "4c", 0.25, 0.25, 0], ["C", "8f", 0.0869, 0.2603, 0.5001]], "relaxed_in": "r²SCAN", "starting_structure": "a calculated one from the Open Quantum Materials Database"}, "values": {"sites": {"Sc": {"Vzz_1e21_V_per_m2": -0.84, "asymmetry": 0.25, "Vzz_axis": "at 13° to its shortest bond (to C)", "isotope": "45Sc", "quadrupole_coupling_size_MHz": 4.47, "highest_NQR_line_MHz": 0.952}, "Cr1": {"Vzz_1e21_V_per_m2": 1.29, "asymmetry": 0.89, "isotope": "53Cr", "quadrupole_coupling_size_MHz": 4.68, "highest_NQR_line_MHz": 2.64}, "Cr2": {"Vzz_1e21_V_per_m2": -1.17, "asymmetry": 0.95, "isotope": "53Cr", "quadrupole_coupling_size_MHz": 4.23, "highest_NQR_line_MHz": 2.41}, "Si1": {"Vzz_1e21_V_per_m2": -5.01, "asymmetry": 0.08}, "Si2": {"Vzz_1e21_V_per_m2": -5.1, "asymmetry": 0.06}, "C1": {"Vzz_1e21_V_per_m2": 0.57, "asymmetry": 0.58}, "C2": {"Vzz_1e21_V_per_m2": 0.64, "asymmetry": 0.73}}}, "ground_state": {"method": "r²SCAN", "program": "dft", "energy_above_hull_meV_per_atom": 0, "magnetic_order": "antiferromagnetic"}, "notes_on_the_results": {"notes": ["At Cr1, Cr2, Si1, Si2, C1 and C2, a coarser mesh of k-points may change the gradient by up to a quarter, or by 0.04 × 10²¹ V/m² where it is small.", "Where the asymmetry is near 1, Vzz's sign and axis say little."]}, "run_times": {"this_property": ["r²SCAN single point with electric field gradients, 2 runs (24 atoms, spin-polarised): 2.6 min (300 k-points) and 6.8 min (735 k-points) on 16 vCPUs (AMD EPYC)."]}}